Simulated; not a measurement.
{"formula": "Pt7CuBi2Sb2", "space_group": "I4/mmm", "property": "orbital make-up of the electronic states", "method": {"name": "r²SCAN, with Löwdin's projections of the states", "program": "our DFT code", "known_error": "In our tests on 61 crystals, our DFT code and VASP agreed within 0.05 eV on a centre and 1 point on a share nine times in ten, but another choice of orbitals often changes a share by 10 to 60% of itself, and typically moves a centre by 0.1 eV, or by 0.3 for an early metal's d and 0.7 for a metal's p."}, "notes": ["Our DFT code projects the states on free atoms' orbitals, made orthogonal by Löwdin's method, and our own script averages over energy, so counts and shares are approximate.", "A shell's centre is the mean energy of the middle 80% of its filled states, over all its element's atoms, and its marks are the means around their 10% and 90% points. Its count includes its share of the bonds, so a formally empty shell has one too.", "Energies are from the Fermi level, and states are counted down to −12 eV, or −17 for Bi 6s, Bi 6p, Sb 5s and Sb 5p. A shell may have gaps between its marks, so its centre is a mean and needn't be a level. Weight in a distant band can pull a mark far out, and the centre too.", "Densities of states are of both spins, and are converged to about 5%, except beside narrow peaks and in dips. Those at the Fermi level are averaged over about 0.1 eV, so beside a steep edge they take in its tail.", "The rest of the states lies in shells that aren't named, such as most elements' outer s, or in no orbital, as between the atoms. Most metals' empty p shells aren't projected on, so their neighbours' counts and shares take in part of that weight.", "These states are calculated without spin–orbit coupling, which would split Bi 6p, Pt 5d and Sb 5p."], "values": {"filled_shells": {"Pt 5d": {"electrons_per_atom": 9.1, "centre_eV": -3.32, "lower_mark_eV": -5.5, "upper_mark_eV": -1.1}, "Cu 3d": {"electrons_per_atom": 9.7, "centre_eV": -2.21, "lower_mark_eV": -3.9, "upper_mark_eV": -0.9}, "Bi 6s": {"electrons_per_atom": 1.9, "centre_eV": -11.09, "lower_mark_eV": -12.6, "upper_mark_eV": -4.6}, "Bi 6p": {"electrons_per_atom": 3.0, "centre_eV": -3.57, "lower_mark_eV": -6.3, "upper_mark_eV": -0.7}, "Sb 5s": {"electrons_per_atom": 1.7, "centre_eV": -9.86, "lower_mark_eV": -11.3, "upper_mark_eV": -3.3}, "Sb 5p": {"electrons_per_atom": 3.2, "centre_eV": -3.95, "lower_mark_eV": -6.5, "upper_mark_eV": -0.8}}, "states_at_the_fermi_level_per_eV_per_atom": 0.59, "mean_states_per_eV_per_atom_in_ranges_from_the_fermi_level": {"−1.5 to 0 eV": 0.9, "−0.3 to 0 eV": 0.57, "0 to 0.3 eV": 0.54, "0 to 1.5 eV": 0.38}, "shares_at_the_fermi_level_percent": {"Pt 5d": 48, "Sb 5p": 15, "Bi 6p": 12, "Cu 3d": 7, "Bi 6s": 1, "Sb 5s": 1, "the rest": 15}, "states_at_the_fermi_level_per_eV_per_atom_of_its_element": {"Pt 5d": 0.49, "Cu 3d": 0.48, "Bi 6s": 0.051, "Bi 6p": 0.43, "Sb 5s": 0.048, "Sb 5p": 0.55}}, "structure": {"cell": {"a": 3.964, "c": 31.495}, "sites": [["Pt", "2a", 0, 0, 0], ["Pt", "4e", 0, 0, 0.1986], ["Pt", "8g", 0, 0.5, 0.0612], ["Cu", "2b", 0, 0, 0.5], ["Bi", "4e", 0, 0, 0.2871], ["Sb", "4e", 0, 0, 0.1158]], "relaxed_in": "r²SCAN", "starting_structure": "a calculated one from the Alexandria database"}, "ground_state": {"method": "r²SCAN", "program": "our DFT code", "energy_above_hull_meV_per_atom": 33, "magnetic_order": "none"}, "notes_on_the_results": {"notes": ["Within 1.5 eV of the Fermi level the density of states, per eV and atom and averaged over about 0.1 eV, is highest (1.49) at −1.15 eV. Within 1.5 eV of the Fermi level it is lowest (0.29) at +0.55 eV."]}, "run_times": {"this_property": ["Our DFT code, r²SCAN single point with density of states (12 atoms, 9×9×9 k-mesh, 17×17×17 k-mesh for the density of states): 55 s on 16 vCPUs (AMD EPYC)."]}}